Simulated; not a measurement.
{"formula": "Ag2WO4", "space_group": "Pnnm", "property": "each d shell's own U and V, and the gap and moments with them", "method": {"name": "linear response for U and V, starting from the crystal as relaxed in r²SCAN", "program": "dft", "settings": {"element": "W"}, "run_in": "PBEsol+U+V", "as_run": ["The DFT code calculated U and V by linear response in PBEsol, without spin and with no atom moved, and repeated that until they were self-consistent."], "by_quantity": ["band gap: PBEsol with its own U and V"], "in_general": "U, the repulsion within a d shell, and V, that with the ligands' p shells, come from their occupations' response to shifted levels, self-consistently in PBEsol, on the ground state's structure and magnetic order. A U belongs to its functional and orbitals, here the 2+ ions'. Gaps missed measured ones by 0.7 eV on average. A 3d oxide's valence top can be falsely O p, as in LiCoO₂. The DFT code calculates the states, their responses and each U and V. Our own scripts take means, gaps and orbitals' shares from its outputs, and the middle of any V that it gives only as a range.", "caveats": ["U and V are calculated, but the orbitals on which they act were chosen here partly for giving gaps nearer to some measured ones, perhaps including this crystal's."]}, "notes": ["The DFT code calculated U and V by linear response in PBEsol, without spin and with no atom moved, and repeated that until they were self-consistent."], "structure": {"cell": {"a": 6.169, "b": 10.136, "c": 12.125}, "sites": [["Ag", "2a", 0, 0, 0], ["Ag", "2c", 0, 0.5, 0], ["Ag", "4e", 0, 0, 0.2818], ["Ag", "8h", 0.0117, 0.2456, 0.1491], ["W", "4f", 0, 0.5, 0.3558], ["W", "4g", 0.4858, 0.7262, 0], ["O", "4g", 0.2961, 0.3896, 0], ["O", "4g", 0.3391, 0.916, 0], ["O", "8h", 0.1655, 0.6535, 0.3896], ["O", "8h", 0.1823, 0.1748, 0.3867], ["O", "8h", 0.1857, 0.4228, 0.2637]], "relaxed_in": "r²SCAN", "starting_structure": "a calculated one from the Materials Project"}, "values": {"mean_U_by_linear_response_in_eV": 3.93, "mean_V_to_the_ligands_by_linear_response_in_eV": 0.94, "band_gap_by_PBEsol+U+V_in_eV": 1.54, "largest_moment_of_an_atom_by_PBEsol+U+V_in_μB": 0, "d_share_of_the_valence-band_top_by_PBEsol+U+V_in_%": 60}, "notes_on_the_results": {"notes": ["U: W1 3.91 and W2 3.94 eV. V: W–O 1.07 to 1.17 eV at 1.78 Å and 0.66 eV at 2.18 Å, with 0.74 to 1.11 eV at lengths between.", "The d shell is full on Ag1, Ag2, Ag3 and Ag4, which get no U, since a full shell barely responds.", "Raising the d levels of one W atom drives electrons out of its shell at 0.438 per eV with the potential held, and at 0.171 once the other electrons have responded, on average over the W atoms. U is roughly the difference of those two rates' reciprocals.", "Occupations of the natural d orbitals, out of 1: W1, 3.59 electrons, 0.39 × 2, 0.36, 0.33 × 2 of each spin; W2, 3.61 electrons, 0.39 × 2, 0.34 × 3 of each spin.", "Band gap: U and V give 1.54 eV, the same U alone gives 1.45 eV, and plain PBEsol gives 1.43 eV.", "Within 0.3 eV of the k-mesh's band edges, the valence band is 57% Ag d and 36% O p, and the conduction band 15% Ag d, 14% W d, 8% O p and 62% other orbitals. Here d is counted on the 2+ ions' orbitals, and the other orbitals are all the rest, such as s bands and the other cations' empty shells."]}, "run_times": {"this_calculation": ["PBEsol+U+V self-consistent Hubbard parameters by DFPT with ground states and bands (56 atoms, 4 k-points, 2-point q-mesh): 18 min on 60 vCPUs (AMD EPYC)."]}}